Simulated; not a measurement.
{"material": "amorphous SiO₂/largely crystalline HfO₂ with an oxide layer of 75% Pb and 25% Cs", "family": "dipole layers between amorphous silica and largely crystalline hafnia", "design": {"dopant": "Cs", "codopant": "Pb", "share": 75}, "added_cations_1e14_per_cm2": {"Cs": 1.81, "Pb": 5.44}, "method": "Learned potentials made this structure. NEP89 quenched the two films, and PET-MAD relaxed them, and then, with every mass set to 25 u, melted the middle of the stack at 5000 K, held it at 3200 K for 4.5 ps, cooled it to 1400 K in 9 ps and then to 100 K, and relaxed it. r²SCAN at 500 eV (PAW, Γ point, dipole correction) then relaxed it for up to 12 steps, towards 0.12 eV/Å. Atoms tagged 0 stayed where the potentials put them, and those tagged 2 moved as one body. The undoped stacks' and crystalline oxides' values were calculated beforehand in the DFT code, with the same PAW files. A threshold shift is the vacuum step of a blank, which is the same stack with a layer of HfO₂, less this stack's.", "check_against_measurements": "This method missed its check: for six elements, differences between mean shifts were 0.32 V off, where 0.25 was allowed and predicting no change gives 0.44. That supports a large change's direction, and not its size. The other quantities are unchecked. No measured shift was compared for Cs. No measured shift was compared for Pb.", "limits": "There is no silicon channel, gate metal or fixed charge, and the layer was put at the interface by hand. The potentials have no explicit long-range electrostatics. PET-MAD's energies favour large dipoles more than r²SCAN's do, so it probably exaggerates differences between layers. The slab's free faces can set its gap. The melt's height is fixed by an assumed volume for each oxide, which the added thickness mostly repeats.", "note": "This is one small glass. Its step scatters from glass to glass by 0.6 to 1.2 V, depending on the layer, so only the mean of many is a prediction. A state's shares are as the DFT code divides it among the atoms, and another division would give other shares.", "zero_of_the_shifts": "The blank only adds HfO₂ to HfO₂, which should shift nothing, yet its vacuum step lies 0.26 ± 0.05 V from that of the stack with no layer, for an unknown cause. So the zero of these shifts is unsure by about that much, and those from the blank were mostly more negative than the measured ones.", "threshold_shift_of_all_cells_V": {"mean": -1.32, "standard_error": 0.08, "cells": 127, "mean_from_the_stack_with_no_layer": -1.052}, "r2SCAN": {"vacuum_step_hafnia_less_silica_eV": -1.402, "slab_gap_eV": 3.119, "highest_filled_state_shares": {"Si": 0.01, "O": 0.75, "Hf": 0.04, "Cs": 0.0, "Pb": 0.19}, "lowest_empty_state_shares": {"Si": 0.0, "O": 0.33, "Hf": 0.08, "Cs": 0.04, "Pb": 0.55}, "threshold_shift_V": -1.0, "largest_force_left_eV_per_angstrom": 0.125, "dopants": {"Cs": {"effective_coordination_number": 7.3, "oxygen_bond_angstrom": 3.333, "share_of_its_oxygens_on_Si": 0.8, "share_of_its_oxygens_on_Hf": 0.4}, "Pb": {"effective_coordination_number": 3.08, "oxygen_bond_angstrom": 2.309, "share_of_its_oxygens_on_Si": 0.21, "share_of_its_oxygens_on_Hf": 0.79}}, "Si_O_Si_bridges": 44, "oxygens_on_one_Si": 8, "O_O_bonds": 0}, "structure_from_the_learned_potentials": {"cell_angstrom": [10.5, 10.5, 30.0], "elements": "Si O O O O O Si Si Si O O Si O O O O Si O Si O O Si Si O O O Si O O Si O O Si Si O Si O Si O O Si Si Si O O O O O Si O O O O O O O O O Si O O O Si O Si O Si O O O Si O Hf Hf Hf O O O O O O O O O O O O Hf Hf Hf O O Hf Hf Hf O Hf Hf O Hf Hf O O O O O Hf O O O Hf Hf O Hf O O O Hf O Hf O O O O O O O O Hf O O O O O O Hf Hf Hf O Hf O O O O Cs Pb O O O Pb O O O Pb Cs Pb O Pb Pb", "tags": "111000101110100101011000000101000111100011001001010100101011011010010101222211222112211111121122212121211122111121112212211112222212212122211122111111111111111", "positions_angstrom": [[8.843, 4.88, 11.536], [8.969, 5.112, 9.928], [3.608, 1.696, 10.615], [1.648, 9.165, 5.687], [3.771, 7.743, 5.309], [7.476, 1.032, 5.95], [2.244, 2.197, 14.217], [8.667, 5.42, 8.363], [3.426, 5.185, 13.619], [2.333, 1.649, 15.715], [5.182, 3.675, 11.214], [5.131, 8.196, 6.096], [7.243, 7.696, 13.182], [7.151, 5.95, 8.243], [3.136, 3.356, 7.252], [9.357, 6.274, 12.173], [9.757, 3.975, 6.341], [7.392, 4.584, 12.118], [4.71, 3.02, 7.224], [2.936, 1.122, 13.19], [1.922, 4.299, 9.425], [0.182, 9.459, 6.303], [2.316, 7.725, 6.005], [6.136, 0.165, 7.972], [9.752, 8.157, 5.966], [8.655, 4.036, 7.529], [6.038, 0.501, 6.412], [9.207, 1.058, 12.16], [9.465, 2.635, 5.536], [10.415, 2.17, 12.327], [4.958, 1.707, 6.286], [1.26, 6.576, 5.586], [10.224, 6.617, 6.151], [2.604, 0.952, 11.598], [6.054, 2.784, 13.625], [5.008, 2.397, 10.295], [2.368, 5.758, 12.594], [5.891, 5.716, 7.254], [1.317, 1.88, 8.554], [0.708, 3.971, 7.058], [6.364, 10.469, 9.608], [5.967, 3.971, 12.602], [0.189, 0.71, 8.713], [9.818, 6.382, 7.722], [5.224, 9.48, 10.205], [0.458, 9.828, 7.879], [9.933, 0.17, 5.587], [6.213, 1.338, 10.472], [9.016, 1.282, 6.303], [0.611, 2.276, 13.819], [6.062, 6.858, 6.08], [9.334, 8.91, 12.05], [9.345, 1.273, 7.924], [4.539, 5.926, 8.146], [3.46, 7.627, 9.97], [2.402, 7.455, 7.616], [9.855, 3.648, 11.928], [9.585, 5.311, 5.413], [9.114, 10.232, 11.143], [3.688, 6.182, 14.928], [4.741, 8.423, 7.667], [2.741, 9.868, 11.237], [8.855, 7.627, 13.015], [5.104, 2.772, 8.769], [3.991, 8.808, 11.016], [5.697, 9.625, 5.59], [1.774, 3.389, 8.123], [1.182, 1.71, 11.422], [5.662, 4.224, 6.655], [5.048, 5.218, 13.192], [3.788, 7.325, 8.422], [7.827, 9.992, 10.159], [4.391, 4.552, 24.251], [7.891, 9.804, 24.269], [6.14, 1.888, 23.154], [7.891, 0.772, 22.877], [2.301, 2.672, 18.952], [0.274, 1.165, 18.171], [6.142, 8.51, 24.638], [4.392, 3.299, 22.666], [7.894, 8.554, 22.684], [4.165, 0.668, 18.878], [5.091, 3.065, 18.501], [6.138, 5.699, 24.684], [6.137, 0.453, 24.69], [6.614, 4.401, 16.589], [5.985, 1.942, 21.043], [4.885, 5.388, 16.588], [4.394, 6.483, 20.25], [3.501, 2.149, 17.331], [6.286, 7.079, 21.054], [4.391, 0.772, 22.869], [4.247, 3.127, 20.317], [1.068, 1.303, 19.984], [4.39, 9.806, 24.266], [0.89, 0.773, 22.87], [0.89, 4.553, 24.257], [7.803, 1.056, 20.55], [4.393, 8.551, 22.683], [5.441, 7.606, 14.026], [7.889, 4.552, 24.255], [8.067, 1.473, 16.263], [2.64, 0.456, 24.687], [5.091, 9.293, 14.827], [7.258, 7.865, 18.54], [0.964, 6.819, 18.91], [2.642, 7.142, 23.163], [9.637, 3.26, 24.63], [9.722, 1.737, 20.99], [2.903, 1.583, 21.095], [4.391, 10.291, 20.562], [0.955, 8.064, 20.407], [9.644, 8.512, 24.64], [7.73, 8.37, 20.343], [3.121, 4.811, 20.311], [6.444, 9.968, 20.682], [7.891, 6.027, 22.871], [9.64, 1.89, 23.158], [4.568, 6.393, 18.247], [9.642, 7.143, 23.165], [2.642, 5.7, 24.684], [6.088, 6.974, 15.887], [4.311, 8.528, 19.766], [9.535, 7.46, 20.966], [3.453, 4.014, 16.682], [2.642, 3.26, 24.622], [0.886, 3.3, 22.672], [9.642, 0.455, 24.691], [2.641, 1.889, 23.153], [7.89, 3.3, 22.669], [5.228, 1.538, 16.294], [9.64, 5.7, 24.684], [0.892, 6.025, 22.87], [5.548, 4.711, 20.577], [0.891, 8.55, 22.683], [9.067, 0.407, 17.66], [0.89, 9.807, 24.265], [6.141, 7.142, 23.163], [6.139, 3.258, 24.624], [6.634, 2.572, 17.209], [2.589, 7.184, 21.109], [7.785, 1.92, 18.8], [4.392, 6.025, 22.866], [2.641, 8.512, 24.637], [1.672, 9.028, 14.875], [5.318, 8.665, 17.54], [1.555, 9.91, 20.051], [9.225, 9.263, 16.721], [4.351, 8.104, 12.376], [6.473, 0.698, 14.409], [8.781, 10.034, 19.59], [9.605, 7.558, 14.416], [2.921, 3.66, 13.998], [8.535, 7.209, 16.539], [0.487, 4.75, 15.64], [1.397, 6.058, 10.615], [10.336, 0.066, 10.136], [1.04, 4.77, 19.768], [7.642, 4.819, 20.687]]}, "structure_after_r2SCAN": {"cell_angstrom": [10.5, 10.5, 30.0], "elements": "Si O O O O O Si Si Si O O Si O O O O Si O Si O O Si Si O O O Si O O Si O O Si Si O Si O Si O O Si Si Si O O O O O Si O O O O O O O O O Si O O O Si O Si O Si O O O Si O Hf Hf Hf O O O O O O O O O O O O Hf Hf Hf O O Hf Hf Hf O Hf Hf O Hf Hf O O O O O Hf O O O Hf Hf O Hf O O O Hf O Hf O O O O O O O O Hf O O O O O O Hf Hf Hf O Hf O O O O Cs Pb O O O Pb O O O Pb Cs Pb O Pb Pb", "tags": "111000101110100101011000000101000111100011001001010100101011011010010101222211222112211111121122212121211122111121112212211112222212212122211122111111111111111", "positions_angstrom": [[8.893, 5.091, 11.574], [8.927, 5.222, 9.954], [3.745, 2.055, 10.874], [1.648, 9.165, 5.687], [3.771, 7.743, 5.309], [7.476, 1.032, 5.95], [2.232, 2.446, 14.184], [8.667, 5.42, 8.363], [3.473, 5.402, 13.526], [2.25, 2.016, 15.721], [5.607, 3.921, 10.979], [5.131, 8.196, 6.096], [7.241, 7.886, 13.155], [7.151, 5.95, 8.243], [3.136, 3.356, 7.252], [9.396, 6.516, 12.169], [9.757, 3.975, 6.341], [7.553, 4.76, 12.371], [4.71, 3.02, 7.224], [2.872, 1.26, 13.25], [1.915, 4.318, 9.413], [0.182, 9.459, 6.303], [2.316, 7.725, 6.005], [6.136, 0.165, 7.972], [9.752, 8.157, 5.966], [8.655, 4.036, 7.529], [6.038, 0.501, 6.412], [9.226, 1.311, 12.046], [9.465, 2.635, 5.536], [10.47, 2.379, 12.243], [4.958, 1.707, 6.286], [1.26, 6.576, 5.586], [10.224, 6.617, 6.151], [2.676, 1.156, 11.629], [5.926, 2.89, 13.434], [5.161, 2.549, 10.318], [2.345, 5.949, 12.551], [5.891, 5.716, 7.254], [1.317, 1.88, 8.554], [0.708, 3.971, 7.058], [6.404, 10.528, 9.6], [6.042, 4.169, 12.526], [0.189, 0.71, 8.713], [9.818, 6.382, 7.722], [5.292, 9.518, 10.198], [0.458, 9.828, 7.879], [9.933, 0.17, 5.587], [6.269, 1.39, 10.474], [9.016, 1.282, 6.303], [0.611, 2.492, 13.75], [6.062, 6.858, 6.08], [9.347, 9.159, 12.146], [9.345, 1.273, 7.924], [4.539, 5.926, 8.146], [3.459, 7.725, 9.955], [2.402, 7.455, 7.616], [9.986, 3.896, 11.882], [9.585, 5.311, 5.413], [9.137, 10.4, 11.142], [3.816, 6.484, 14.761], [4.741, 8.423, 7.667], [2.844, 10.109, 11.141], [8.853, 7.849, 13.041], [5.104, 2.772, 8.769], [4.0, 8.934, 10.976], [5.697, 9.625, 5.59], [1.774, 3.389, 8.123], [1.235, 1.867, 11.368], [5.662, 4.224, 6.655], [5.043, 5.373, 13.002], [3.788, 7.325, 8.422], [7.885, 10.083, 10.139], [4.213, 5.442, 24.14], [7.713, 10.694, 24.158], [5.963, 2.778, 23.043], [7.713, 1.662, 22.766], [2.095, 3.395, 18.776], [0.153, 1.723, 18.128], [5.964, 9.4, 24.527], [4.214, 4.189, 22.555], [7.716, 9.444, 22.573], [4.146, 1.741, 18.994], [4.941, 4.077, 18.175], [5.961, 6.589, 24.573], [5.96, 1.343, 24.579], [6.456, 4.882, 16.152], [5.92, 2.892, 20.927], [4.757, 5.823, 16.633], [4.209, 7.268, 20.128], [3.342, 2.838, 17.215], [6.08, 7.904, 20.964], [4.213, 1.662, 22.758], [4.143, 3.886, 20.115], [0.932, 2.113, 19.915], [4.212, 10.696, 24.155], [0.712, 1.663, 22.759], [0.713, 5.443, 24.145], [7.624, 1.854, 20.434], [4.215, 9.442, 22.572], [5.44, 7.913, 14.008], [7.711, 5.442, 24.144], [8.002, 2.087, 16.106], [2.463, 1.346, 24.576], [5.151, 9.684, 14.637], [7.137, 8.538, 18.501], [0.847, 7.791, 18.751], [2.464, 8.032, 23.052], [9.459, 4.15, 24.518], [9.545, 2.563, 20.86], [2.699, 2.545, 21.009], [4.154, 11.024, 20.498], [0.811, 8.94, 20.306], [9.466, 9.402, 24.529], [7.553, 9.171, 20.283], [2.95, 5.579, 20.108], [6.244, 10.792, 20.616], [7.713, 6.917, 22.76], [9.462, 2.78, 23.047], [4.384, 7.102, 18.141], [9.464, 8.033, 23.053], [2.465, 6.591, 24.573], [6.0, 7.471, 15.961], [4.152, 9.333, 19.6], [9.385, 8.305, 20.871], [3.121, 4.652, 16.511], [2.464, 4.15, 24.511], [0.708, 4.19, 22.561], [9.464, 1.345, 24.58], [2.463, 2.779, 23.042], [7.712, 4.19, 22.558], [5.065, 2.054, 16.27], [9.463, 6.59, 24.573], [0.714, 6.915, 22.759], [5.384, 5.525, 20.414], [0.713, 9.441, 22.571], [8.934, 1.04, 17.577], [0.713, 10.697, 24.154], [5.964, 8.033, 23.052], [5.962, 4.148, 24.512], [6.506, 3.14, 16.972], [2.403, 7.998, 20.986], [7.604, 2.562, 18.616], [4.214, 6.915, 22.754], [2.463, 9.403, 24.525], [1.649, 9.319, 14.889], [5.25, 9.223, 17.347], [1.643, 10.761, 20.091], [8.992, 9.864, 16.656], [4.293, 8.258, 12.366], [6.61, 0.992, 14.317], [8.627, 10.776, 19.533], [9.566, 7.801, 14.463], [2.966, 3.868, 13.904], [8.502, 7.752, 16.652], [0.18, 5.123, 15.123], [1.398, 6.114, 10.554], [10.398, 0.107, 10.159], [0.943, 5.628, 19.361], [7.478, 5.63, 20.59]]}, "run_times": ["melt and quench of 2 cells with the learned potential PET-MAD, 64 runs (159 atoms): 3,173 to 6,071 s each on 4 vCPUs (AMD EPYC).", "r²SCAN relaxation, 127 runs (159 atoms): 117 to 1,198 s each on 16 vCPUs (AMD EPYC, Intel Xeon).", "HSE06 single point, 4 runs (159 atoms): 474 to 796 s each on 16 vCPUs (AMD EPYC, Intel Xeon)."]}